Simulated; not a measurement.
{"material": "Si₀.₉₆₈₇₅Sn₀.₀₃₁₂₅/Si₀.₄₆₈₇₅Ge₀.₅₃₁₂₅ on Si₀.₅Ge₀.₅(001)", "family": "junctions of silicon, germanium and tin", "design": {"substrate": "Si0.5Ge0.5", "face": "001", "first": "Si0.96875Sn0.03125", "second": "Si0.46875Ge0.53125"}, "junction": "Si₀.₉₆₈₇₅Sn₀.₀₃₁₂₅/Si₀.₄₆₈₇₅Ge₀.₅₃₁₂₅ on Si₀.₅Ge₀.₅(001)", "substrate": "Si0.5Ge0.5", "face": "001", "method": "VASP. Each layer is strained to the substrate's lattice and relaxed in r²SCAN+rVV10. Its band edges are HSE06's, plus the shift that spin–orbit coupling gives the valence edge in r²SCAN. A superlattice of the two, relaxed in r²SCAN, lines them up. An alloy's conduction edge is the centre of its lowest unfolded valley. Its valence edge comes from the centre of its cell's three top levels, split again by the standard three-band formula, with its parents' calculated splitting under this strain and the cell's own strength of spin–orbit coupling.", "check_against_measurements": {"summary": "Against 19 measured junctions on (001), the barrier for holes missed by 0.10 eV on average, which passed narrowly. Most were measured by only one laboratory each, 17 have pure silicon as one side, and only three differ in tin, by up to 10%. The four barriers for electrons all join silicon to alloys with at most 35% germanium, so those in germanium-rich or tin alloys are unchecked, as are junctions of germanium with its tin alloys, the (110) face and the gaps.", "properties": {"barrier for holes": {"bar": "met", "least_change_taken_as_resolved": "0.2 eV"}, "barrier for electrons": {"bar": "missed, with only four measured junctions against the six needed, though those were 0.05 eV off on average", "least_change_taken_as_resolved": "0.2 eV"}}}, "limits": "The atoms are at rest and the interfaces abrupt. Each layer is taken as coherent and uniform, whether or not it could be grown so. This method's gaps are mostly too small, by up to about 0.3 eV in cubic III–V compounds, 0.5 in cubic II–VI ones and 0.9 in ZnO, so it can close a narrow gap that is really open. Against the centre of the top levels in cells of 256 atoms, in r²SCAN without spin–orbit coupling, an alloy's valence edge was mostly within 0.04 eV, but up to 0.12 too low in alloys of very unlike anions, whose highest, partly localised level lay up to 0.18 above it. The small cell also mixes the valleys, so the conduction edge can lie 0.3 eV above the cell's lowest level, and is then uncertain by about 0.1.", "definition": "A barrier is the step in energy that a carrier meets in passing from the first layer into the second, as the mean of the superlattice's two interfaces. For electrons it is the second layer's conduction edge less the first's, and for holes the first layer's valence edge less the second's.", "barriers_eV": {"HSE06": {"electrons": 0.397, "holes": -0.202}, "HSE06 with spin–orbit coupling": {"electrons": 0.397, "holes": -0.256}}, "alignment_as_calculated": "of type II, with electrons in the first layer and holes in the second, whose edges lie 0.57 eV apart", "first_layer": {"material": "Si0.96875Sn0.03125", "cell": "one special quasirandom structure of 32 atoms", "unstrained_a_by_Vegards_law_A": 5.466, "mean_strain_in_plane_percent": 1.37, "strain_along_growth_axis_percent": -1.08, "mean_tensile_stress_in_plane_GPa": 2.4, "mean_bond_lengths_A": {"Si–Si": 2.371, "Si–Sn": 2.53}, "band_gap_eV": {"HSE06": 0.831, "HSE06 with spin–orbit coupling": 0.824}, "HSE06_valleys_above_conduction_edge_eV": {"Δ": [0.24, 0.24, 0.0], "X": [0.35, 0.35, 0.15], "L": [1.05, 1.05, 1.05, 1.05], "Γ": [2.16]}, "splitting_of_top_two_valence_bands_from_its_parents_under_this_strain_eV": 0.152, "small_cells_own_highest_level_above_the_valence_edge_eV": -0.023, "structure_before_relaxing": {"cell_A": [[7.836, 0.0, 0.0], [0.0, 7.836, 0.0], [0.0, 0.0, 10.793]], "symbols": ["Si", "Si", "Si", "Si", "Si", "Si", "Si", "Si", "Si", "Si", "Si", "Si", "Si", "Si", "Si", "Si", "Si", "Si", "Si", "Si", "Si", "Si", "Si", "Si", "Si", "Si", "Si", "Si", "Si", "Sn", "Si", "Si"], "positions_A": [[0.0, 0.0, 0.675], [1.959, 0.0, 2.024], [1.959, 1.959, 3.373], [0.0, 1.959, 4.722], [0.0, 0.0, 6.071], [1.959, 0.0, 7.42], [1.959, 1.959, 8.769], [0.0, 1.959, 10.118], [0.0, 3.918, 0.675], [1.959, 3.918, 2.024], [1.959, 5.877, 3.373], [0.0, 5.877, 4.722], [0.0, 3.918, 6.071], [1.959, 3.918, 7.42], [1.959, 5.877, 8.769], [0.0, 5.877, 10.118], [3.918, 0.0, 0.675], [5.877, 0.0, 2.024], [5.877, 1.959, 3.373], [3.918, 1.959, 4.722], [3.918, 0.0, 6.071], [5.877, 0.0, 7.42], [5.877, 1.959, 8.769], [3.918, 1.959, 10.118], [3.918, 3.918, 0.675], [5.877, 3.918, 2.024], [5.877, 5.877, 3.373], [3.918, 5.877, 4.722], [3.918, 3.918, 6.071], [5.877, 3.918, 7.42], [5.877, 5.877, 8.769], [3.918, 5.877, 10.118]]}, "structure_after_relaxing": {"cell_A": [[7.836, 0.0, 0.0], [0.0, 7.836, 0.0], [0.0, 0.0, 10.814]], "symbols": ["Si", "Si", "Si", "Si", "Si", "Si", "Si", "Si", "Si", "Si", "Si", "Si", "Si", "Si", "Si", "Si", "Si", "Si", "Si", "Si", "Si", "Si", "Si", "Si", "Si", "Si", "Si", "Si", "Si", "Sn", "Si", "Si"], "positions_A": [[0.019, 0.0, 0.704], [1.959, 0.0, 2.028], [1.959, 1.94, 3.351], [0.02, 1.941, 4.703], [0.003, -0.0, 6.085], [1.959, -0.0, 7.434], [1.959, 1.956, 8.784], [0.018, 1.939, 10.166], [-0.001, 3.918, 0.676], [1.959, 3.918, 2.024], [1.959, 5.896, 3.351], [0.02, 5.895, 4.703], [0.115, 3.918, 5.985], [1.959, 3.918, 7.429], [1.959, 5.88, 8.784], [0.018, 5.897, 10.166], [3.899, 0.0, 0.704], [5.877, -0.0, 2.031], [5.877, 1.96, 3.379], [3.898, 1.941, 4.703], [3.915, -0.0, 6.085], [5.877, 0.0, 7.44], [5.877, 1.844, 8.883], [3.9, 1.939, 10.166], [3.919, 3.918, 0.676], [5.877, 3.918, 2.028], [5.877, 5.876, 3.379], [3.898, 5.895, 4.703], [3.803, 3.918, 5.985], [5.877, 3.918, 7.434], [5.877, 5.993, 8.883], [3.9, 5.897, 10.166]]}}, "second_layer": {"material": "Si0.46875Ge0.53125", "cell": "one special quasirandom structure of 32 atoms", "unstrained_a_by_Vegards_law_A": 5.548, "mean_strain_in_plane_percent": -0.13, "strain_along_growth_axis_percent": -0.17, "mean_tensile_stress_in_plane_GPa": 0.0, "mean_bond_lengths_A": {"Ge–Ge": 2.438, "Si–Ge": 2.395, "Si–Si": 2.359}, "band_gap_eV": {"HSE06": 1.027, "HSE06 with spin–orbit coupling": 0.965}, "HSE06_valleys_above_conduction_edge_eV": {"Δ": [0.04, 0.04, 0.0], "X": [0.16, 0.16, 0.11], "L": [0.4, 0.41, 0.41, 0.42], "Γ": [1.4]}, "splitting_of_top_two_valence_bands_from_its_parents_under_this_strain_eV": 0.012, "small_cells_own_highest_level_above_the_valence_edge_eV": 0.003, "structure_before_relaxing": {"cell_A": [[7.836, 0.0, 0.0], [0.0, 7.836, 0.0], [0.0, 0.0, 11.109]], "symbols": ["Ge", "Ge", "Ge", "Ge", "Si", "Si", "Si", "Ge", "Ge", "Si", "Ge", "Ge", "Si", "Ge", "Ge", "Ge", "Ge", "Si", "Si", "Si", "Si", "Ge", "Si", "Si", "Ge", "Ge", "Ge", "Si", "Si", "Si", "Ge", "Si"], "positions_A": [[0.0, 0.0, 0.694], [1.959, 0.0, 2.083], [1.959, 1.959, 3.472], [0.0, 1.959, 4.86], [0.0, 0.0, 6.249], [1.959, 0.0, 7.638], [1.959, 1.959, 9.026], [0.0, 1.959, 10.415], [0.0, 3.918, 0.694], [1.959, 3.918, 2.083], [1.959, 5.877, 3.472], [0.0, 5.877, 4.86], [0.0, 3.918, 6.249], [1.959, 3.918, 7.638], [1.959, 5.877, 9.026], [0.0, 5.877, 10.415], [3.918, 0.0, 0.694], [5.877, 0.0, 2.083], [5.877, 1.959, 3.472], [3.918, 1.959, 4.86], [3.918, 0.0, 6.249], [5.877, 0.0, 7.638], [5.877, 1.959, 9.026], [3.918, 1.959, 10.415], [3.918, 3.918, 0.694], [5.877, 3.918, 2.083], [5.877, 5.877, 3.472], [3.918, 5.877, 4.86], [3.918, 3.918, 6.249], [5.877, 3.918, 7.638], [5.877, 5.877, 9.026], [3.918, 5.877, 10.415]]}, "structure_after_relaxing": {"cell_A": [[7.836, 0.0, 0.0], [0.0, 7.836, 0.0], [0.0, 0.0, 11.077]], "symbols": ["Ge", "Ge", "Ge", "Ge", "Si", "Si", "Si", "Ge", "Ge", "Si", "Ge", "Ge", "Si", "Ge", "Ge", "Ge", "Ge", "Si", "Si", "Si", "Si", "Ge", "Si", "Si", "Ge", "Ge", "Ge", "Si", "Si", "Si", "Ge", "Si"], "positions_A": [[-0.035, 0.014, 0.716], [1.975, 0.004, 2.082], [1.99, 1.989, 3.484], [-0.026, 1.958, 4.867], [0.024, 0.012, 6.262], [1.974, 0.03, 7.588], [1.988, 1.932, 8.976], [0.0, 1.96, 10.33], [0.026, 3.906, 0.716], [1.976, 3.913, 2.083], [1.99, 5.846, 3.485], [-0.0, 5.877, 4.902], [-0.031, 3.905, 6.262], [1.973, 3.888, 7.588], [1.989, 5.908, 8.977], [-0.004, 5.878, 10.381], [3.953, 0.012, 0.657], [5.859, 0.03, 2.104], [5.846, 1.931, 3.484], [3.943, 1.958, 4.867], [3.895, 0.01, 6.21], [5.863, 0.025, 7.594], [5.848, 1.986, 8.976], [3.918, 1.96, 10.33], [3.891, 3.908, 0.657], [5.86, 3.889, 2.104], [5.847, 5.908, 3.485], [3.919, 5.877, 4.898], [3.95, 3.907, 6.21], [5.863, 3.891, 7.594], [5.847, 5.846, 8.977], [3.922, 5.878, 10.378]]}}, "superlattice_before_relaxing": {"cell_A": [[7.836, 0.0, 0.0], [0.0, 7.836, 0.0], [0.0, 0.0, 32.835]], "symbols": ["Si", "Si", "Si", "Si", "Si", "Si", "Si", "Si", "Si", "Si", "Si", "Si", "Si", "Si", "Si", "Si", "Si", "Si", "Si", "Si", "Si", "Si", "Si", "Si", "Si", "Si", "Si", "Si", "Si", "Sn", "Si", "Si", "Si", "Si", "Si", "Si", "Si", "Si", "Si", "Si", "Si", "Si", "Si", "Si", "Si", "Si", "Si", "Si", "Ge", "Ge", "Ge", "Ge", "Si", "Si", "Si", "Ge", "Ge", "Si", "Ge", "Ge", "Si", "Ge", "Ge", "Ge", "Ge", "Si", "Si", "Si", "Si", "Ge", "Si", "Si", "Ge", "Ge", "Ge", "Si", "Si", "Si", "Ge", "Si", "Ge", "Ge", "Ge", "Ge", "Ge", "Si", "Ge", "Ge", "Ge", "Si", "Si", "Si", "Ge", "Ge", "Ge", "Si"], "positions_A": [[0.019, 0.0, 0.704], [1.959, 0.0, 2.028], [1.959, 1.94, 3.351], [0.02, 1.941, 4.703], [0.003, 0.0, 6.085], [1.959, 0.0, 7.434], [1.959, 1.956, 8.784], [0.018, 1.939, 10.166], [7.835, 3.918, 0.676], [1.959, 3.918, 2.024], [1.959, 5.896, 3.351], [0.02, 5.895, 4.703], [0.115, 3.918, 5.985], [1.959, 3.918, 7.429], [1.959, 5.88, 8.784], [0.018, 5.897, 10.166], [3.899, 0.0, 0.704], [5.877, 0.0, 2.031], [5.877, 1.96, 3.379], [3.898, 1.941, 4.703], [3.915, 0.0, 6.085], [5.877, 0.0, 7.44], [5.877, 1.844, 8.883], [3.9, 1.939, 10.166], [3.919, 3.918, 0.676], [5.877, 3.918, 2.028], [5.877, 5.876, 3.379], [3.898, 5.895, 4.703], [3.803, 3.918, 5.985], [5.877, 3.918, 7.434], [5.877, 5.993, 8.883], [3.9, 5.897, 10.166], [0.019, 0.0, 11.517], [1.959, 0.0, 12.841], [1.959, 1.94, 14.165], [0.02, 1.941, 15.517], [7.835, 3.918, 11.49], [1.959, 3.918, 12.838], [1.959, 5.896, 14.165], [0.02, 5.895, 15.517], [3.899, 0.0, 11.517], [5.877, 0.0, 12.844], [5.877, 1.96, 14.192], [3.898, 1.941, 15.517], [3.919, 3.918, 11.49], [5.877, 3.918, 12.841], [5.877, 5.876, 14.192], [3.898, 5.895, 15.517], [7.801, 0.014, 16.936], [1.975, 0.004, 18.302], [1.99, 1.989, 19.704], [7.81, 1.958, 21.087], [0.024, 0.012, 22.482], [1.974, 0.03, 23.809], [1.988, 1.932, 25.196], [0.0, 1.96, 26.55], [0.026, 3.906, 16.936], [1.976, 3.913, 18.303], [1.99, 5.846, 19.705], [7.836, 5.877, 21.122], [7.805, 3.905, 22.482], [1.973, 3.888, 23.808], [1.989, 5.908, 25.198], [7.832, 5.878, 26.602], [3.953, 0.012, 16.877], [5.859, 0.03, 18.324], [5.846, 1.931, 19.704], [3.943, 1.958, 21.087], [3.895, 0.01, 22.431], [5.863, 0.025, 23.815], [5.848, 1.986, 25.197], [3.918, 1.96, 26.55], [3.891, 3.908, 16.877], [5.86, 3.889, 18.324], [5.847, 5.908, 19.705], [3.919, 5.877, 21.118], [3.95, 3.907, 22.43], [5.863, 3.891, 23.814], [5.847, 5.846, 25.198], [3.922, 5.878, 26.598], [7.801, 0.014, 28.013], [1.975, 0.004, 29.379], [1.99, 1.989, 30.781], [7.81, 1.958, 32.164], [0.026, 3.906, 28.013], [1.976, 3.913, 29.38], [1.99, 5.846, 30.782], [7.836, 5.877, 32.199], [3.953, 0.012, 27.954], [5.859, 0.03, 29.401], [5.846, 1.931, 30.781], [3.943, 1.958, 32.164], [3.891, 3.908, 27.954], [5.86, 3.889, 29.401], [5.847, 5.908, 30.782], [3.919, 5.877, 32.195]]}, "superlattice_after_relaxing": {"cell_A": [[7.836, 0.0, 0.0], [0.0, 7.836, 0.0], [0.0, 0.0, 32.835]], "symbols": ["Si", "Si", "Si", "Si", "Si", "Si", "Si", "Si", "Si", "Si", "Si", "Si", "Si", "Si", "Si", "Si", "Si", "Si", "Si", "Si", "Si", "Si", "Si", "Si", "Si", "Si", "Si", "Si", "Si", "Sn", "Si", "Si", "Si", "Si", "Si", "Si", "Si", "Si", "Si", "Si", "Si", "Si", "Si", "Si", "Si", "Si", "Si", "Si", "Ge", "Ge", "Ge", "Ge", "Si", "Si", "Si", "Ge", "Ge", "Si", "Ge", "Ge", "Si", "Ge", "Ge", "Ge", "Ge", "Si", "Si", "Si", "Si", "Ge", "Si", "Si", "Ge", "Ge", "Ge", "Si", "Si", "Si", "Ge", "Si", "Ge", "Ge", "Ge", "Ge", "Ge", "Si", "Ge", "Ge", "Ge", "Si", "Si", "Si", "Ge", "Ge", "Ge", "Si"], "positions_A": [[-0.011, 0.002, 0.712], [1.967, 0.004, 1.992], [1.964, 1.929, 3.351], [0.025, 1.936, 4.708], [0.006, -0.0, 6.093], [1.958, 0.0, 7.441], [1.959, 1.955, 8.786], [0.023, 1.936, 10.169], [7.824, 3.914, 0.734], [1.966, 3.913, 2.039], [1.964, 5.907, 3.342], [0.027, 5.9, 4.706], [0.119, 3.918, 5.986], [1.958, 3.918, 7.434], [1.959, 5.882, 8.786], [0.023, 5.901, 10.168], [3.931, 0.001, 0.676], [5.871, -0.002, 2.053], [5.873, 1.955, 3.401], [3.894, 1.936, 4.717], [3.913, -0.001, 6.098], [5.878, -0.0, 7.446], [5.877, 1.841, 8.892], [3.895, 1.936, 10.17], [3.932, 3.915, 0.698], [5.871, 3.919, 2.068], [5.873, 5.88, 3.403], [3.892, 5.9, 4.714], [3.799, 3.919, 5.991], [5.878, 3.919, 7.439], [5.877, 5.995, 8.892], [3.895, 5.901, 10.17], [0.03, -0.0, 11.528], [1.957, -0.001, 12.884], [1.956, 1.967, 14.188], [-0.006, 1.966, 15.512], [7.84, 3.919, 11.48], [1.957, 3.921, 12.835], [1.956, 5.87, 14.198], [-0.012, 5.872, 15.518], [3.887, -0.0, 11.532], [5.879, 0.001, 12.833], [5.88, 1.968, 14.165], [3.923, 1.966, 15.5], [3.914, 3.919, 11.484], [5.879, 3.918, 12.815], [5.88, 5.87, 14.164], [3.929, 5.872, 15.506], [7.803, 0.003, 16.895], [1.966, -0.003, 18.291], [1.984, 1.991, 19.686], [7.81, 1.957, 21.081], [0.026, 0.014, 22.48], [1.976, 0.032, 23.802], [1.99, 1.93, 25.19], [0.001, 1.959, 26.544], [0.014, 3.917, 16.905], [1.966, 3.92, 18.286], [1.984, 5.844, 19.7], [7.836, 5.878, 21.124], [7.804, 3.904, 22.478], [1.975, 3.887, 23.802], [1.99, 5.909, 25.192], [7.833, 5.878, 26.6], [3.95, 0.003, 16.878], [5.869, 0.024, 18.308], [5.852, 1.927, 19.692], [3.942, 1.957, 21.069], [3.893, 0.012, 22.42], [5.861, 0.027, 23.808], [5.847, 1.987, 25.192], [3.917, 1.959, 26.544], [3.903, 3.917, 16.889], [5.869, 3.895, 18.329], [5.852, 5.913, 19.704], [3.918, 5.877, 21.109], [3.951, 3.905, 22.419], [5.861, 3.89, 23.808], [5.845, 5.845, 25.193], [3.92, 5.878, 26.595], [7.799, 0.016, 28.015], [1.977, 0.007, 29.381], [1.993, 1.985, 30.797], [7.802, 1.963, 32.171], [0.031, 3.903, 28.011], [1.978, 3.909, 29.387], [1.993, 5.849, 30.783], [7.829, 5.871, 32.185], [3.954, 0.014, 27.952], [5.856, 0.033, 29.407], [5.843, 1.941, 30.784], [3.951, 1.963, 32.182], [3.886, 3.905, 27.949], [5.858, 3.885, 29.388], [5.843, 5.897, 30.771], [3.926, 5.872, 32.195]]}, "run_times": ["r²SCAN+rVV10 relaxation of a strained layer in VASP, 2 runs (32 atoms): 781 to 1,211 s each on 16 vCPUs (AMD EPYC, Intel Xeon).", "r²SCAN and HSE06 levels of a strained layer in VASP, 2 runs (32 atoms): 363 to 1,340 s each on 16 vCPUs (AMD EPYC, Intel Xeon).", "r²SCAN levels of a strained layer, without and with spin–orbit coupling, in VASP, 2 runs (32 atoms): 213 to 420 s each on 16 vCPUs (AMD EPYC).", "r²SCAN relaxation of the superlattice in VASP (96 atoms): 542 s on 60 vCPUs (AMD EPYC)."]}